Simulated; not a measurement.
{"formula": "TmAgSe2", "space_group": "P2_12_12_1", "property": "core-level shift in X-ray photoemission", "of": {"line": "Tm 3d", "reference": "thulium, in space group 194"}, "method": {"name": "r²SCAN without spin–orbit coupling, with a core electron taken out of one atom in a supercell of 64 atoms, and the valence electrons relaxed (ΔSCF). Our own script subtracts the reference crystal's result", "program": "VASP 6.6.1, with our DFT code and pydefect 0.10.1 for a charged supercell's images", "known_error": "We have set no line of Tm against a measurement, and it may miss by more than other elements' did. In our tests on 31 lines of mostly covalent crystals with a gap and no oxygen or halogen, it missed the measured shifts by 0.3 eV on average, usually too high, and by about 0.9 in diamond, AlN and ZnS, while in ionic oxides most shifts were about 1 eV too high."}, "notes": ["The hole leaves the supercell charged. The screening part includes a correction of +0.23 eV for its periodic images, with the electrons' permittivity of 7.2 to 7.9 that our DFT code gives in r²SCAN.", "Counted from the valence band's top, as the known error's measurements of such crystals are too, a shift tells as much of that top as of the atom's charge. Counted from the Fermi level, as most spectra are, the line would lie higher by up to that top's real distance from the conduction band. The top is r²SCAN's, whose error differs between kinds of state, so a small shift between two crystals with unlike tops may be the functional's.", "The 4f electrons of Tm are held in the core, so the line is counted from a valence band's top that leaves out their levels, though those may be the real crystal's highest filled ones.", "The 4f shell of Tm is frozen as in the trivalent ion, so it neither screens a hole nor couples to it. A real line is a multiplet, and lies several eV away if the ion has another valence.", "A positive shift is a higher binding energy than the reference's. The initial-state part is from the level's depth in the ground state, and the screening part is positive where the hole is screened less well than in the reference. Satellites, vibrations and surfaces are left out.", "The level's depth is from the crystal's own cell, and the screening part from two runs of the supercell with the same settings, with the hole and without. There the hole's atom is a species of its own, and the others may have softer PAW files.", "The reference was calculated at its structure as relaxed in r²SCAN.", "The remaining notes are on the crystal's structure and ground state.", "Tm is calculated as trivalent, with its 4f electrons held in the core, so their moment and levels are left out. Its PAW file is pslibrary's, regenerated with an added f projector that was set by agreement with VASP.", "Tm's empty 4f level may really lie below the conduction band, and narrow the gap.", "r²SCAN puts Cu's and Ag's filled d levels too high, so such a compound's gap is typically 0.6 to 1.1 eV too narrow, and can close."], "structure": {"cell": {"a": 4.169, "b": 6.803, "c": 13.614}, "sites": [["Ag", "4a", 0.0122, 0.208, 0.3761], ["Tm", "4a", 0.2275, 0.7098, 0.3715], ["Se", "4a", 0.2271, 0.585, 0.7258], ["Se", "4a", 0.2324, 0.9846, 0.5276]], "relaxed_in": "r²SCAN", "starting_structure": "a calculated one from the Materials Project"}, "values": {"binding_energy_shift_eV": 1.55, "initial_state_part_eV": 0.25, "screening_part_eV": 1.3, "counted_from": "the valence band's top", "reference_counted_from": "the Fermi level"}, "ground_state": {"method": "r²SCAN", "program": "our DFT code", "energy_above_hull_meV_per_atom": 5, "magnetic_order_without_4f_moments": "none"}, "notes_on_the_results": {"notes": ["Only the shift is given, since we have no measured line of the reference to set a scale.", "The remaining notes are on the crystal's structure and ground state.", "The crystal lies 5 meV per atom above another structure of this formula, one built by analogy with a form of TmAgTe₂, in space group P-42_1m."]}, "run_times": {"this_property": ["Our DFT code, r²SCAN DFPT permittivity and Born charges with their ground state (16 atoms, 60 k-points, 960-point k-mesh for the field's response in a reduced basis): 9.0 min on 16 vCPUs (AMD EPYC).", "pydefect, image-charge correction: 2 s on 4 vCPUs (AMD EPYC).", "Its runs, timed or not, include those on its reference."]}}